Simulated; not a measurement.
{"formula": "V3Si2O8", "space_group": "Pc", "property": "lattice thermal conductivity", "of": {"temperature_K": 300}, "method": {"name": "the phonons' Boltzmann equation with three-phonon, four-phonon and isotope scattering but none by spins, and wave-like tunnelling between branches, on forces from r²SCAN+U", "program": "The DFT code, phono3py 4.13 and FourPhonon 1.3, with our own scripts for the force constants", "known_error": "In our test of r²SCAN near 300 K on 44 crystals that are bonded in three dimensions, it lay typically 13% above single crystals' measured values and 50% above polycrystals', and one in ten was off by a factor of 2. None of those was a metal or a magnet, or held hydrogen."}, "notes": ["The conductivity is a mean over directions, for the perfect lattice as it is at 0 K, whether or not that survives to this temperature.", "The force constants were fitted to the forces in 142 randomly displaced supercells, with Born charges found by perturbation theory with PBEsol+U, on the crystal as relaxed in that, with a U of 2.4 eV on V.", "The forces are those of the antiferromagnetic state that was calculated, at 0 K. Heat that the spins carry is left out, and so is their scattering of phonons. That scattering would lower the lattice's part, above all where the spins are disordered. In our test at 300 K, MnF₂, MnO and MnTe, and NiO and Fe₂O₃ with a U, came out at 0.7 to 1.4 times their measured conductivities, but Cr₂O₃ at 3.4 times.", "The strongest bonds set the cubic forces' share, which says little of a loosely held atom.", "The carriers' medians are weighted by the heat that each mode carries, and that of the free path needn't be the product of the other two. These medians follow whichever modes still carry the heat, so more scattering can raise them.", "Branches are counted from the lowest at each wavevector.", "The phonons' mesh has 245 wavevectors, and a listed mode's share of the heat is that of all its equivalent wavevectors together. The modes nearest Γ also stand for the longer waves that the mesh misses, so their shares, and those of the lowest frequencies, depend on the mesh.", "Tunnelling between branches is in the conductivity, and is left out of the shares of the heat and of the medians.", "The crystal is taken as perfectly ordered, and any mixing of its elements on one kind of site, as in a solid solution, would usually lower the conductivity, and greatly if their masses differ widely.", "An element's sites are numbered in the order in which the structure lists them.", "The heat capacity and the diffusivity too are the vibrations' alone.", "Wavevectors q are in the reciprocal axes of the conventional cell.", "The remaining notes are on the crystal's structure and ground state.", "In our tests on oxides, the gap in r²SCAN with a U missed measured ones by 0.5 eV on average, and was about as often too wide as too narrow.", "r²SCAN+U can choose the wrong magnetic order, or give one to a crystal that really has none.", "With a U, an order of the d orbitals can distort a crystal far more than it really does."], "values": {"conductivity_W_per_m_K": 15, "conductivity_by_axis_W_per_m_K": {"a": 15, "b": 15, "c": 15}, "isotopically_pure_conductivity_W_per_m_K": 15, "conductivity_in_100_nm_grains_W_per_m_K": 7.9, "conductivity_by_axis_within_one_100_nm_grain_W_per_m_K": {"a": 7.9, "b": 7.7, "c": 8.3}, "frequency_below_which_heat_is_carried_in_100_nm_grains_cm-1": {"50%": 113, "90%": 253}, "percent_of_heat_by_the_lowest_three_branches_in_100_nm_grains": 65, "lattice_thermal_diffusivity_mm2_per_s": 5.3, "isochoric_heat_capacity_MJ_per_m3_K": 2.74, "heat_carriers": {"median_free_path_nm": 87, "median_speed_km_per_s": 4.5, "median_lifetime_ps": 18, "percent_of_heat_capacity_that_carries_half_the_heat": 0.56}, "frequency_below_which_heat_is_carried_cm-1": {"50%": 88, "90%": 201}, "percent_of_heat_by_frequency_cm-1": {"0 to 50": 15, "50 to 100": 38, "100 to 150": 29, "150 to 200": 7, "200 to 250": 4, "250 to 300": 2, "over 300": 3}, "percent_of_heat_by_branch": {"1": 27, "2": 26, "3": 26, "4": 4, "5": 3, "6": 1, "7 to 78": 13}, "modes_that_carry_the_most_heat": [{"branch": 3, "at": "q = (0, 1/5, 0)", "equivalent_wavevectors": 2, "frequency_cm-1": 73, "speed_km_per_s": 8.5, "lifetime_ps": 32, "percent_of_heat": 3.9}, {"branch": 3, "at": "q = (1/7, 0, 0)", "equivalent_wavevectors": 2, "frequency_cm-1": 76, "speed_km_per_s": 8.5, "lifetime_ps": 31, "percent_of_heat": 3.6}, {"branch": 3, "at": "q = (0, 1/5, 1/7)", "equivalent_wavevectors": 4, "frequency_cm-1": 101, "speed_km_per_s": 7.8, "lifetime_ps": 20, "percent_of_heat": 3.4}, {"branch": 3, "at": "q = (1/7, 1/5, 0)", "equivalent_wavevectors": 4, "frequency_cm-1": 100, "speed_km_per_s": 7.9, "lifetime_ps": 20, "percent_of_heat": 3.4}, {"branch": 1, "at": "q = (0, 1/5, 0)", "equivalent_wavevectors": 2, "frequency_cm-1": 36, "speed_km_per_s": 4.4, "lifetime_ps": 81, "percent_of_heat": 2.6}, {"branch": 3, "at": "q = (0, 0, 1/7)", "equivalent_wavevectors": 2, "frequency_cm-1": 76, "speed_km_per_s": 8.1, "lifetime_ps": 24, "percent_of_heat": 2.6}, {"branch": 3, "at": "q = (1/7, 0, −1/7)", "equivalent_wavevectors": 2, "frequency_cm-1": 80, "speed_km_per_s": 8.4, "lifetime_ps": 22, "percent_of_heat": 2.5}, {"branch": 1, "at": "q = (1/7, 0, −1/7)", "equivalent_wavevectors": 2, "frequency_cm-1": 44, "speed_km_per_s": 4.8, "lifetime_ps": 59, "percent_of_heat": 2.3}], "heat_capacity_weighted_anharmonic_linewidth_percent_of_frequency": 0.95, "cubic_forces_at_classical_thermal_displacements_percent_of_harmonic": 15, "four_phonon_percent_of_heat_carrying_phonons_scattering": 2, "tunnelling_percent_of_conductivity": 3}, "structure": {"cell": {"a": 6.258, "b": 8.033, "c": 5.877, "beta": 117.11}, "sites": [["V", "2a", 0, 0.0003, 0], ["V", "2a", 0.2698, 0.2537, 0.3781], ["V", "2a", 0.5235, 0.4975, 0.2573], ["Si", "2a", 0.012, 0.3614, 0.7508], ["Si", "2a", 0.5136, 0.135, 0.0011], ["O", "2a", 0.0246, 0.2456, 0.5284], ["O", "2a", 0.0277, 0.2455, 0.9855], ["O", "2a", 0.2493, 0.4912, 0.867], ["O", "2a", 0.275, 0.0038, 0.8875], ["O", "2a", 0.5043, 0.2501, 0.7708], ["O", "2a", 0.5088, 0.2478, 0.228], ["O", "2a", 0.7586, 0.022, 0.1228], ["O", "2a", 0.7694, 0.4737, 0.6337]], "relaxed_in": "r²SCAN+U (U = 1 eV on V)", "starting_structure": "a calculated one from the Alexandria database"}, "ground_state": {"method": "r²SCAN+U", "program": "dft", "energy_above_hull_meV_per_atom": 26, "magnetic_order": "antiferromagnetic"}, "notes_on_the_results": {"notes": ["The conductivity would be 2% higher without four-phonon scattering, and unchanged in the relaxation-time approximation.", "Our own correction for the longest sound waves, which phono3py's mesh samples poorly, gives 18% of the conductivity.", "The grains' walls are taken to scatter every phonon. The conductivity in grains includes 0.48 W/(m K) of tunnelling, which was calculated again with the walls' scattering added to the modes' widths. The values by axis within one grain include tunnelling.", "Tunnelling isn't calculated again for the mean values without four-phonon scattering and with one isotope of each element, but is held at 0.47 W/(m K).", "By the fitted force constants, the lowest optical mode at Γ is 136 cm⁻¹, with 58% of its kinetic energy on V (25% on V1 and 25% on V2), 30% on O and 13% on Si (10% on Si2); and the lowest mode of the waves that double the cell, at q = (0, 1/2, 0), is 87 cm⁻¹, with 47% of its kinetic energy on V (31% on V1 and 15% on V2), 37% on O and 16% on Si (14% on Si2). A mode can be low because its atoms are heavy, so these shares needn't show which atom is held most loosely.", "A separate calculation of its harmonic spectrum, by frozen waves, found no imaginary mode at its own wavevectors.", "The remaining notes are on the crystal's structure and ground state.", "The crystal's relaxation began in space group Cmce with 26 atoms in the primitive cell, and didn't keep that symmetry."]}, "run_times": {"this_property": ["Drawing of randomly displaced supercells: 5 s on 4 vCPUs (Intel Xeon).", "r²SCAN+U single point, 61 runs (spin-polarised): from 26 s (78 atoms, 6 k-points) to 6.9 min (130 atoms, 2×2×2 k-mesh) on 16 vCPUs, summing to 1.8 h.", "r²SCAN+U single point, 72 runs (spin-polarised): from 75 s (78 atoms, 6 k-points) to 15 min (130 atoms, 6 k-points) on 4 vCPUs, summing to 5.4 h.", "r²SCAN+U single point, 13 runs (spin-polarised): from 5 s (78 atoms, 12 k-points) to 7 s (130 atoms, 6 k-points) on one H100 GPU, summing to 74 s.", "PBEsol+U single point, 3 runs (26 atoms, spin-polarised): from 31 s (48 k-points) to 3.1 min (192 k-points) on 4 vCPUs, summing to 4.3 min.", "PBEsol+U search for the lowest filling of the orbitals (26 atoms, 12 k-points, spin-polarised, light settings): 82 s on 4 vCPUs (Intel Xeon 6975P-C).", "PBEsol+U relaxation (26 atoms, 80 k-points, spin-polarised, 10 steps): 6.8 min on 4 vCPUs (Intel Xeon Platinum 8488C).", "PBEsol+U relaxation (26 atoms, 144 k-points, spin-polarised, 2 steps): 5 s on one H100 GPU.", "PBEsol+U single point with band energies (26 atoms, 144 k-points, bands at 276 k-points, spin-polarised): 2.1 min on 16 vCPUs (AMD EPYC).", "PBEsol+U single point with band energies, 2 runs (26 atoms, 144 k-points, spin-polarised): 76 s (bands at 15 k-points) and 1.7 min (bands at 53 k-points) on 4 vCPUs.", "PBEsol+U DFPT permittivity and Born charges with their ground state (26 atoms, 144 k-points, 288-point k-mesh for the field's response in a reduced basis, spin-polarised): 8.3 min on 32 vCPUs (AMD EPYC).", "phono3py and FourPhonon, phonon Boltzmann transport with three-phonon scattering and randomly sampled four-phonon processes, after a fit of force constants to given forces (26 atoms, 245 three-phonon q-points): 23 min on 16 vCPUs (AMD EPYC).", "Together these used 63 vCPU-hours and 80 s of an H100."]}}